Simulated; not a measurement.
{"formula": "C11H8Cl2N2OZn", "space_group": "C2/c", "property": "Bader charges", "method": {"name": "r²SCAN+rVV10, with Bader's analysis of the density", "program": "our DFT code", "known_error": "In our tests on over 100 crystals, our DFT code's and VASP's mean charges of an element differed by 0.01 e in the median, and by about 0.3 e at most, in perchlorates, where our DFT code's match a calculation with all the electrons."}, "notes": ["Sites are numbered by element in the order of the structure's list, and are given only where an element's atoms differ by 0.05 e or more.", "A Bader charge is not an oxidation state: in a salt it's usually smaller, and in an alloy it also counts how the atoms share the space.", "Our own script averages the atoms' charges, and gives any maximum of the density on a bond between two like atoms of a non-metal or metalloid to those atoms.", "The remaining notes are on the crystal's structure and ground state.", "The gap in r²SCAN+rVV10 is typically 20 to 30% too narrow, by our tests."], "structure": {"cell": {"a": 9.552, "b": 15.36, "c": 7.836, "beta": 92.56}, "sites": [["N", "8f", 0.1002, 0.2081, 0.1022], ["H", "8f", 0.067, 0.2016, 0.5738], ["H", "8f", 0.1172, 0.4222, 0.8694], ["H", "8f", 0.2288, 0.2955, 0.7283], ["H", "8f", 0.2524, 0.0069, 0.884], ["Zn", "4e", 0, 0.296, 0.25], ["C", "4e", 0, 0.9473, 0.25], ["C", "8f", 0.0332, 0.1729, 0.965], ["C", "8f", 0.0849, 0.1002, 0.8836], ["C", "8f", 0.212, 0.0645, 0.9442], ["C", "8f", 0.2227, 0.1741, 0.159], ["C", "8f", 0.2169, 0.3969, 0.9182], ["O", "4e", 0, 0.0266, 0.25], ["Cl", "8f", 0.1498, 0.3658, 0.4244]], "relaxed_in": "r²SCAN+rVV10", "starting_structure": "a measured one from the Crystallography Open Database"}, "values": {"mean_charges_e": {"N": -1.35, "H": 0.11, "Zn": 1.19, "C": 0.29, "O": -1.16, "Cl": -0.69}, "charges_of_unlike_sites_e": {"C1": 1.05, "C2": 0.53, "C3": -0.01, "C4": 0.0, "C5": 0.53, "C6": 0.01}, "mean_basin_volumes_Å3": {"N": 12.8, "H": 6.2, "Zn": 11.8, "C": 9.8, "O": 17.2, "Cl": 34.0}}, "ground_state": {"method": "r²SCAN+rVV10", "program": "our DFT code", "energy_above_hull_meV_per_atom": 247, "magnetic_order": "none"}, "notes_on_the_results": {"notes": ["The basins leave out 2% of the cell, where the density is under 0.001 electrons per bohr³.", "The remaining notes are on the crystal's structure and ground state.", "Its volume ends 6% smaller than in the measured structure from which it began. The calculation leaves out thermal and zero-point expansion."]}, "run_times": {"this_property": ["Our DFT code, r²SCAN+rVV10 single point with Bader charges (50 atoms, 72 k-points): 23 s on 16 vCPUs (AMD EPYC)."]}}